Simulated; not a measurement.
{"title": "Selective deposition: binding and first reactions of HfCp(NMe₂)₃ [(cyclopentadienyl)tris(dimethylamido)hafnium] on hydroxylated hexagonal La₂O₃(0001), with 10.0 OH per nm²", "notation": "A star marks what is bound to the surface. Cp is cyclopentadienyl and NMe₂ is dimethylamido.", "series": [{"series": "Selective deposition: HfCp(NMe₂)₃ [(cyclopentadienyl)tris(dimethylamido)hafnium] on each surface", "what_changes": "the surface"}, {"series": "Selective deposition: each precursor on hydroxylated hexagonal La₂O₃(0001), with 10.0 OH per nm²", "what_changes": "the precursor"}], "method": {"slab": "The slab was cut from the bulk crystal, with 2 layers of five planes, of which the lowest is held. Water was split on it, at places that were sought with the learned potential PET-MAD and ranked in r²SCAN+rVV10. Its top layer is an oxyhydroxide, with one OH in twelve buried. Its back is bare and relaxed. For this record DFT relaxed all but the 45 held atoms of the slab's 108 (La₃₆H₁₂O₆₀), in a periodic cell of 11.79 by 11.79 Å at 120° (1.20 nm²) that is 35 Å high.", "dft": "Plane-wave PAW DFT, with a cutoff of 540 eV (around which the plane waves fade out), the Γ point alone, Gaussian smearing of 0.01 eV and a dipole correction. Each gas is one molecule in a box, at the same cutoff. Structures were converged on r²SCAN+rVV10's own forces, to 0.03 eV/Å unless a doubt says otherwise, by our optimiser, in which a learned potential only chooses the next point. Each energy is then a single point with a search for lower electronic states, magnetic ones included. The values in HSE06-D3(BJ), optB88-vdW, rev-vdW-DF2 and ωB97M-V are such single points on r²SCAN+rVV10's structures, and not those methods' own minima or saddles.", "search_for_poses": "Poses of the whole molecule were proposed by the learned potential PET-MAD-S 1.6.0 and another learned potential, from 240 starts and by brief heating. DFT relaxed 7 of the lowest. The bound state is the lowest that stayed whole, of those and of the reactions' own starts, and a lower one may exist.", "search_for_reactions": "The sorts of reaction were chosen by rule, from the molecule's groups and the face's sites. Each was searched with the potential PET-MAD (PET-MAD-S 1.6, learned from r²SCAN without spin), with D3(BJ) added, from many docked starts at a few sites of each kind and from the lowest poses, by climbing from half-made bonds and by driving them. A second search with a learned potential proposed further paths. DFT followed the likeliest paths of the likeliest sorts, going by their tops and by how firmly their products are held. A product is its own path's, where one was joined, and a lower one may lie at another site. A saddle has a negative curvature in DFT, and was followed down on both sides. No barrier was searched for between the gas, the bound state and a path's own start, unless its outcome or doubts say so. A lower path, or another reaction altogether, may exist.", "warnings": "The optimiser's points go through the program's interface for dynamics, which can warn of a trajectory's energy whenever the search jumps to an unrelated structure. A real change of electronic state at a given structure shows against its single point, and is then listed as a doubt.", "states": "All of these are r²SCAN+rVV10's, unless a key names another method. An atom's number is its place in the cell, and a bonded neighbour is any atom within about 1.3 times the sum of the covalent radii, which at a saddle can be a mere contact. Energies count from the surface before the step, with any arriving gas far away. An imaginary wavenumber is from DFT's curvature along a direction that the optimiser's model gave, so its size is a lower limit. A slab's gap and edges are those of the whole thin slab at its k-points, surface states and underside included, so they aren't the material's own. Where a molecule has no bound empty level, its LUMO is a state of its box. The dipole is the whole cell's, and is positive where its positive end is on top. Lists of vibrations hold the other atoms still, and so can give a smaller imaginary one. Positions are those of the molecule and the atoms that hold it, with the vacuum along +z."}, "known_errors": ["This method's transition states missed our check against measurements: r²SCAN+rVV10 put 18 of 19, mostly of small molecules on silicon and metals, lower against the gas than experiments do, and was off by 0.38 eV on average (76% of their mean size, or 3.7 decades in a rate at 250 °C), and rev-vdW-DF2 by 0.30 eV (59%). A second check judged r²SCAN+rVV10's mean errors by pass marks that we fixed beforehand. Its measurements are mostly of small molecules, and its desorptions mostly of weakly bound ones, near 200 K. The 55 free-energy barriers to desorption from metals were 22% off, mostly too high, which passes, but is no better than guessing one value for all (rev-vdW-DF2 was 30% off, mostly too low, and misses). Without Au and Ag r²SCAN+rVV10's error is 32%, which would miss. The 31 on bare oxides and graphite were 18% off, which passes (rev-vdW-DF2 was 29% off, and misses). The 20 prefactors of desorption were 1.5 decades off, mostly too high, which only just passes, but is no better than guessing one value for all. The 16 free-energy barriers to a first reaction on metals were 26% off, mostly too low, which misses (rev-vdW-DF2 was 26% off, mostly too low, and misses). The 14 free-energy barriers to a layer's decomposition on metals were 51% off, mostly too high, which misses, and is no better than guessing one value for all (rev-vdW-DF2 was 50% off, and misses). The worst was four times too high, in a perfect layer that left its fragments no free site, and 3 more layers gave no value. The 10 chances that a precursor reacts at a collision were 4.2 decades off, too high in 8, which misses, and is no better than guessing one value for all (rev-vdW-DF2 was 4.0 decades off, too high in 8, and misses). About half of those references are our estimates from the dose that saturates a face, whereas the calculation is for its best site. The 12 chances that H₂ or CH₄ reacts at a collision with a metal were 1.6 decades off, too high in 12, which passes (rev-vdW-DF2 was 1.0 decades off, too high in 10, and passes). The 43 full layers' densities were 27% off, which misses. On metals the outcome was right for 42 of 43 molecules that react on heating, and 18 of 27 that leave whole, which misses. Another 5 of its slowest cases hadn't ended. No rate was checked for a precursor of Mo, Ru or Hf, on a native oxide, or for any precursor on a layer.", "In r²SCAN+rVV10, 39 bound states moved by 0.02 eV on average (1% of the binding), and by 0.2 eV at most. The tops of 34 fastest reactions moved by 0.11 eV (11% of the barrier): four were lower by 0.1 to 0.5 eV, and three were higher, the worst by 0.8 and 1.2 eV. Once a slower reaction's top fell by 0.5 eV, which made it the fastest. Both searches share their potentials and their rules for sites, so they can miss the same path.", "Outside the rates, energies are electronic ones, extrapolated to no smearing, with no zero-point, thermal or entropy terms and no spin–orbit coupling. They hold for this slab and coverage, and the slab's size wasn't varied for this case.", "The face is one ideal slab, without steps, defects or impurities other than any that its description names, and it carries one such molecule in each cell.", "These are calculated steps on ideal slabs, and no forecast of whether or where a film grows, even where the methods agree. A rule that we built on such steps called 22 of 50 published cases of selective deposition rightly (44%), where always saying “no selectivity” gets 25.", "The La₂O₃ slab isn't in its lowest form. The values here count from the slab as it was prepared, unless they say otherwise. We didn't test whether a state has taken a lower form."], "doubts": ["The ending has many forms. This is the lowest that a search found in this cell, and an adsorbate may bring about a lower one.", "Some of these results are doubtful; see the notes after them."], "binding": {"value": {"quantity": "adsorption energy, which is negative where it binds. With its sign turned it's the barrier to desorption, if none lies in the way of adsorption", "eV": {"r²SCAN+rVV10": -1.39, "HSE06-D3(BJ)": -1.61, "optB88-vdW": -1.37, "rev-vdW-DF2": -1.01, "ωB97M-V": -1.41}, "agreement": "The slab's 5 methods with dispersion agree on the sign, and span 0.60 eV, or 43% of r²SCAN+rVV10's value."}, "relaxed_poses_above_the_lowest_in_r²SCAN+rVV10_eV": "0.00, 0.03, 0.16, 0.24, 0.29, 0.33, 0.43. These are the relaxations' own energies, before any search for a lower magnetic state.", "held_by": "1 bond between its Hf and the face's O and 2 hydrogen bonds between its N and the face's H", "shortest_distances_Å": {"its Hf to the face's O": 2.16, "its N to the face's H": 1.77}, "its_most_stretched_bond": "Hf–N, by 8%", "states": {"the surface alone": {"bonded_neighbours_Å": {"La76": "O85 2.31, O64 2.34, O82 2.42, O91 2.47, O102 2.48, O88 2.51", "O91": "H94 0.96, La76 2.47, La79 2.61, La75 2.83"}, "bader_charges_e": {"La76": 2.19, "O91": -1.31}, "gap_eV": {"r²SCAN+rVV10": 3.76, "HSE06-D3(BJ)": 4.39}, "band_edges_from_the_vacuum_eV": {"r²SCAN+rVV10": {"highest_filled": -4.61, "lowest_empty": -0.85}, "HSE06-D3(BJ)": {"highest_filled": -5.22, "lowest_empty": -0.83}}, "dipole_e_Å": 0.69}, "the free molecule": {"bonded_neighbours_Å": {"Hf109": "N139 2.04, N121 2.04, N130 2.05, C113 2.51, C112 2.53, C114 2.54, C110 2.55, C111 2.56", "H142": "C138 1.09"}, "bader_charges_e": {"Hf109": 2.35, "H142": -0.02}, "homo_lumo_gap_eV": {"r²SCAN+rVV10": 3.76, "HSE06-D3(BJ)": 4.56}}, "the bound molecule": {"bonded_neighbours_Å": {"La76": "O85 2.25, O64 2.32, O82 2.39, O102 2.51, O88 2.54, O91 2.81", "O91": "H94 0.98, Hf109 2.16, La79 2.61, La76 2.81", "Hf109": "N121 2.10, N130 2.18, N139 2.20, O91 2.16, C111 2.49, C110 2.51, C112 2.51, C113 2.55, C114 2.56", "H142": "C138 1.09"}, "bader_charges_e": {"La76": 2.15, "O91": -1.31, "Hf109": 2.46, "H142": -0.05, "sum over the atoms from the gas": -0.05}, "gap_eV": {"r²SCAN+rVV10": 2.92, "HSE06-D3(BJ)": 3.6}, "dipole_e_Å": 0.17}}, "vibrations": {"method": "r²SCAN+rVV10, harmonic, with imaginary wavenumbers written as negative", "moving_atoms": "C11H26HfN3O", "zero_point_energy_less_the_reactants_eV": 0.13, "wavenumbers_per_cm": [3529, 3235, 3223, 3222, 3216, 3207, 3195, 3136, 3104, 3099, 3089, 3075, 2998, 2983, 2934, 2925, 2917, 2907, 2905, 2902, 2898, 2890, 2886, 2868, 2857, 2854, 1510, 1506, 1498, 1496, 1489, 1482, 1482, 1478, 1475, 1469, 1468, 1464, 1463, 1460, 1451, 1443, 1428, 1421, 1416, 1395, 1392, 1389, 1282, 1257, 1246, 1228, 1163, 1162, 1155, 1149, 1147, 1143, 1130, 1106, 1103, 1096, 1086, 1079, 1076, 1073, 1052, 1038, 1031, 1022, 993, 971, 958, 950, 938, 913, 901, 899, 863, 861, 845, 817, 807, 799, 672, 632, 628, 515, 508, 481, 427, 378, 372, 359, 347, 312, 304, 296, 292, 285, 276, 266, 263, 257, 254, 249, 246, 226, 224, 205, 188, 181, 163, 154, 144, 133, 119, 106, 96, 90, 75, 69, 60, 45, 30, 26]}, "positions_Å": "O64 1.78 5.79 15.13; La76 0.07 4.62 16.16; La79 3.73 4.52 15.83; O82 -0.14 2.36 15.39; O85 -1.54 5.82 15.14; O88 0.49 6.78 17.42; O91 2.22 4.45 17.97; H94 1.97 5.40 18.02; O102 -1.90 3.66 17.40; Hf109 2.97 3.97 19.93; C110 0.92 3.84 21.38; C111 2.01 4.16 22.22; C112 2.46 5.46 21.90; C113 1.64 5.95 20.85; C114 0.69 4.96 20.54; H115 0.37 2.91 21.37; H116 2.44 3.51 22.97; H117 3.28 5.99 22.36; H118 1.74 6.90 20.35; H119 -0.05 5.02 19.75; C120 5.29 3.37 21.90; N121 4.55 2.87 20.75; C122 5.28 1.77 20.18; H123 5.37 2.61 22.69; H124 6.32 3.65 21.64; H125 4.81 4.25 22.33; H126 4.78 1.38 19.29; H127 6.30 2.07 19.87; H128 5.41 0.93 20.88; C129 5.59 4.81 18.80; N130 4.48 5.47 19.45; C131 4.95 6.66 20.13; H132 5.28 3.89 18.29; H133 6.05 5.46 18.03; H134 6.38 4.51 19.50; H135 5.47 7.34 19.42; H136 4.13 7.22 20.56; H137 5.67 6.44 20.93; C138 1.00 1.87 18.58; N139 2.25 2.00 19.31; C140 2.28 0.88 20.24; H141 0.11 2.05 19.21; H142 0.95 2.59 17.77; H143 0.86 0.85 18.17; H144 3.11 0.97 20.94; H145 2.36 -0.09 19.72; H146 1.35 0.82 20.84"}, "reactions": [{"sort": "exchange of its NMe₂ with the face's O–H", "equation": "O–H* + HfCp(NMe₂)₃ → O–Hf(C₅H₅)(NMe₂)₂* + HNMe₂", "reacting_bonds": {"where_the_path's_search_began": "at an OH bonded to three La, with that group's own hydrogen", "bonds_to_form": ["H94–N139", "Hf109–O91"], "bonds_to_break": ["O91–H94"], "bonds_free_to_break_or_stay": ["Hf109–N139"]}, "outcome": "One saddle was found on the path. DFT relaxed another start at this site to a minimum with the by-product still adsorbed, and that gives the products on the surface. No way to it was joined.", "doubts": ["Some of these results are doubtful; see the notes after them."], "values": [{"quantity": "barrier, from the bound molecule to the highest later saddle", "eV": {"r²SCAN+rVV10": 0.29, "HSE06-D3(BJ)": 0.3, "optB88-vdW": 0.28, "rev-vdW-DF2": 0.25, "ωB97M-V": 0.35}, "agreement": "The slab's 5 methods with dispersion span 0.10 eV, or 34% of r²SCAN+rVV10's value."}, {"quantity": "energy of the highest later saddle, from the reactants apart", "eV": {"r²SCAN+rVV10": -1.1, "HSE06-D3(BJ)": -1.31, "optB88-vdW": -1.09, "rev-vdW-DF2": -0.76, "ωB97M-V": -1.06}, "agreement": "The slab's 5 methods with dispersion agree on the sign, and span 0.55 eV, or 50% of r²SCAN+rVV10's value."}, {"quantity": "energy of an earlier saddle, which the molecule crosses as it binds, from the reactants apart", "eV": {"r²SCAN+rVV10": -1.0, "HSE06-D3(BJ)": -1.24, "optB88-vdW": -1.09, "rev-vdW-DF2": -0.75, "ωB97M-V": -1.03}, "agreement": "The slab's 5 methods with dispersion agree on the sign, and span 0.49 eV, or 49% of r²SCAN+rVV10's value."}, {"quantity": "reaction energy with all the products on the surface, from the reactants apart", "eV": {"r²SCAN+rVV10": -2.48, "HSE06-D3(BJ)": -2.82, "optB88-vdW": -2.61, "rev-vdW-DF2": -2.19, "ωB97M-V": -2.52}, "agreement": "The slab's 5 methods with dispersion agree on the sign, and span 0.63 eV, or 25% of r²SCAN+rVV10's value."}, {"quantity": "reaction energy with the by-product in the gas, from the reactants apart", "eV": {"r²SCAN+rVV10": -1.76, "HSE06-D3(BJ)": -2.04, "optB88-vdW": -1.79, "rev-vdW-DF2": -1.53, "ωB97M-V": -1.79}, "agreement": "The slab's 5 methods with dispersion agree on the sign, and span 0.51 eV, or 29% of r²SCAN+rVV10's value."}, {"quantity": "desorption energy of the by-product, which includes the surface's relaxation afterwards, with no barrier searched for", "eV": {"r²SCAN+rVV10": 0.71, "HSE06-D3(BJ)": 0.78, "optB88-vdW": 0.82, "rev-vdW-DF2": 0.65, "ωB97M-V": 0.73}, "agreement": "The slab's 5 methods with dispersion agree on the sign, and span 0.17 eV, or 24% of r²SCAN+rVV10's value."}], "states": [{"state": "the path's start", "is": "a minimum", "energy_eV": -1.23, "lengths_Å": {"H94–N139": 1.9, "Hf109–O91": 2.3, "O91–H94": 0.98, "Hf109–N139": 2.19}, "bonded_neighbours_Å": {"O91": "H94 0.98, Hf109 2.30, La79 2.56, La76 2.65", "H94": "O91 0.98", "Hf109": "N121 2.09, N130 2.10, N139 2.19, O91 2.30, C110 2.50, C111 2.52, C114 2.54, C112 2.54, C113 2.55", "N139": "C140 1.45, C138 1.45, Hf109 2.19"}, "bader_charges_e": {"O91": -1.33, "H94": 0.56, "Hf109": 2.44, "N139": -1.24, "sum over the atoms from the gas": -0.04}, "gap_eV": {"r²SCAN+rVV10": 3.16, "HSE06-D3(BJ)": 3.84}, "dipole_e_Å": 0.18, "other_bonds_since_the_reactants": "La75–O91 parted"}, {"state": "the saddle", "is": "a saddle", "energy_eV": -1.1, "lengths_Å": {"H94–N139": 1.37, "Hf109–O91": 2.16, "O91–H94": 1.15, "Hf109–N139": 2.35}, "angles_deg": {"O91–H94–N139": 149, "Hf109–N139–H94": 67, "H94–O91–Hf109": 78, "N139–Hf109–O91": 65}, "imaginary_wavenumber_per_cm": 738, "bonded_neighbours_Å": {"O91": "H94 1.15, Hf109 2.16, La79 2.54, La76 2.63", "H94": "O91 1.15, Hf109 2.22", "Hf109": "N130 2.09, N121 2.10, N139 2.35, O91 2.16, H94 2.22, C110 2.51, C113 2.51, C112 2.52, C114 2.52, C111 2.53", "N139": "C138 1.45, C140 1.45, Hf109 2.35"}, "bader_charges_e": {"O91": -1.36, "H94": 0.54, "Hf109": 2.43, "N139": -1.23}, "gap_eV": {"r²SCAN+rVV10": 3.25, "HSE06-D3(BJ)": 3.91}, "dipole_e_Å": 0.28, "other_bonds_since_the_reactants": "La75–O91 parted"}, {"state": "the path's end", "is": "a minimum", "energy_eV": -1.87, "lengths_Å": {"H94–N139": 1.02, "Hf109–O91": 1.94, "O91–H94": 3.69, "Hf109–N139": 4.29}, "bonded_neighbours_Å": {"O91": "Hf109 1.94, La79 2.49, La76 2.58", "H94": "N139 1.02", "Hf109": "O91 1.94, N130 2.07, N121 2.09, C110 2.49, C114 2.50, C113 2.54, C111 2.54, C112 2.57", "N139": "H94 1.02, C140 1.45, C138 1.46"}, "bader_charges_e": {"O91": -1.34, "H94": 0.38, "Hf109": 2.4, "N139": -1.07}, "gap_eV": {"r²SCAN+rVV10": 3.65, "HSE06-D3(BJ)": 4.34}, "dipole_e_Å": 0.35, "other_bonds_since_the_reactants": "La75–O91 parted"}, {"state": "the surface after the step", "is": "a minimum", "lengths_Å": {"Hf109–O91": 1.91}, "bonded_neighbours_Å": {"O91": "Hf109 1.91, La76 2.49, La79 2.50", "Hf109": "O91 1.91, N130 2.07, N121 2.08, C110 2.51, C114 2.52, C113 2.53, C111 2.54, C112 2.56"}, "bader_charges_e": {"O91": -1.32, "Hf109": 2.4}, "gap_eV": {"r²SCAN+rVV10": 3.89, "HSE06-D3(BJ)": 4.53}, "band_edges_from_the_vacuum_eV": {"r²SCAN+rVV10": {"highest_filled": -4.85, "lowest_empty": -0.96}, "HSE06-D3(BJ)": {"highest_filled": -5.43, "lowest_empty": -0.9}}, "dipole_e_Å": 0.54, "other_bonds_since_the_reactants": "La75–O91 parted"}, {"state": "the leaving gas", "is": "a molecule of C₂H₇N", "lengths_Å": {"H94–N139": 1.01}, "bonded_neighbours_Å": {"H94": "N139 1.01", "N139": "H94 1.01, C140 1.45, C138 1.45"}, "bader_charges_e": {"H94": 0.34, "N139": -1.03}, "homo_lumo_gap_eV": {"r²SCAN+rVV10": 5.15, "HSE06-D3(BJ)": 5.6}}, {"state": "the products together on the surface", "bonded_neighbours_Å": {"O91": "Hf109 1.90, La76 2.49, La79 2.63", "H94": "N139 1.02", "Hf109": "O91 1.90, N121 2.06, N130 2.08, C114 2.53, C113 2.53, C112 2.56, C110 2.57, C111 2.59", "N139": "H94 1.02, C138 1.46, C140 1.46"}, "bader_charges_e": {"O91": -1.31, "H94": 0.36, "Hf109": 2.39, "N139": -1.06}, "gap_eV": {"r²SCAN+rVV10": 3.88, "HSE06-D3(BJ)": 4.48}, "dipole_e_Å": 0.7}], "vibrations_at_its_top": {"method": "r²SCAN+rVV10, harmonic, with imaginary wavenumbers written as negative", "moving_atoms": "C11H25HfN3O", "zero_point_energy_less_the_reactants_eV": 0.02, "wavenumbers_per_cm": [3364, 3236, 3223, 3222, 3208, 3203, 3130, 3085, 3085, 3064, 3048, 3024, 2983, 2953, 2944, 2942, 2938, 2930, 2927, 2920, 2901, 2899, 2897, 2880, 1659, 1526, 1506, 1505, 1501, 1493, 1487, 1482, 1481, 1474, 1469, 1467, 1464, 1460, 1456, 1452, 1448, 1443, 1430, 1420, 1417, 1391, 1389, 1386, 1274, 1255, 1254, 1252, 1171, 1162, 1153, 1149, 1146, 1144, 1139, 1104, 1101, 1098, 1086, 1074, 1072, 1068, 1067, 1036, 1019, 971, 957, 943, 919, 912, 863, 859, 823, 815, 812, 803, 779, 648, 632, 629, 526, 504, 464, 413, 403, 357, 331, 325, 313, 307, 295, 288, 273, 272, 267, 258, 254, 251, 232, 223, 210, 198, 195, 183, 171, 160, 135, 121, 117, 107, 92, 86, 84, 74, 64, 52, 32, 21, -747]}, "positions_Å": {"the saddle": "La76 0.04 4.70 16.33; La79 3.65 4.53 15.90; O91 2.10 4.18 17.88; H94 1.90 3.12 18.27; Hf109 2.39 4.40 20.01; C110 0.18 4.71 21.16; C111 1.16 5.17 22.08; C112 1.77 6.32 21.52; C113 1.16 6.58 20.27; C114 0.17 5.59 20.05; H115 -0.45 3.85 21.30; H116 1.42 4.71 23.02; H117 2.57 6.88 21.98; H118 1.42 7.37 19.58; H119 -0.48 5.54 19.19; C120 4.52 3.75 22.24; N121 3.38 3.27 21.47; C122 2.68 2.30 22.28; H123 4.20 4.20 23.20; H124 5.20 2.93 22.50; H125 5.08 4.50 21.70; H126 1.72 2.02 21.84; H127 3.27 1.38 22.43; H128 2.47 2.70 23.29; C129 5.18 4.65 19.09; N130 4.14 5.49 19.66; C131 4.71 6.73 20.12; H132 4.79 3.67 18.78; H133 5.65 5.12 18.20; H134 6.00 4.44 19.80; H135 5.38 7.17 19.36; H136 3.93 7.47 20.32; H137 5.30 6.61 21.04; C138 0.25 1.90 19.29; N139 1.66 2.27 19.32; C140 2.47 1.09 19.51; H141 -0.11 1.55 20.27; H142 -0.37 2.75 18.98; H143 0.06 1.08 18.57; H144 3.52 1.35 19.65; H145 2.36 0.39 18.66; H146 2.18 0.52 20.40", "the surface after the step": "La76 0.04 4.66 16.26; La79 3.66 4.54 15.83; O91 2.02 4.08 17.66; Hf109 2.46 4.08 19.52; C110 0.21 3.89 20.59; C111 1.13 3.78 21.66; C112 1.79 5.03 21.80; C113 1.27 5.90 20.81; C114 0.28 5.21 20.07; H115 -0.43 3.10 20.22; H116 1.32 2.90 22.25; H117 2.56 5.26 22.51; H118 1.57 6.93 20.64; H119 -0.27 5.62 19.24; C120 4.02 1.64 20.68; N121 3.03 2.09 19.72; C122 2.01 1.08 19.52; H123 3.57 1.38 21.65; H124 4.54 0.73 20.32; H125 4.77 2.41 20.85; H126 1.28 1.40 18.77; H127 2.44 0.13 19.18; H128 1.45 0.86 20.45; C129 5.38 4.47 18.96; N130 4.28 5.05 19.72; C131 4.77 6.14 20.53; H132 5.06 3.60 18.37; H133 5.83 5.20 18.27; H134 6.19 4.12 19.63; H135 5.25 6.91 19.90; H136 3.96 6.62 21.08; H137 5.53 5.81 21.25"}, "notes_on_the_results": {"doubts": ["Its path starts from a form in which the molecule has made an adduct. The one way there that DFT traced has a saddle above the rest of its path, at about -1.00 eV in r²SCAN+rVV10. The bound molecule lies behind that too, so it counts in the rate from the gas, but not in the barrier from there. Another way might be lower."]}}, {"sort": "scission of its Hf–NMe₂ bond", "equation": "HfCp(NMe₂)₃ → Hf(C₅H₅)(NMe₂)₂* + NMe₂*", "reacting_bonds": {"where_the_product's_search_began": "with the molecule's Hf brought to an OH bonded to two La, and its N to a La atom bonded to seven O", "bonds_to_form": ["Hf109–O101", "N130–La75"], "bonds_to_break": ["Hf109–N130"]}, "outcome": "No path for this step was found, so the barrier is unknown. The search ended thus: “The search hadn't ended after 540 DFT calculations.” The product is the lowest that a separate search with the potential found, relaxed by DFT.", "doubts": ["Some of these results are doubtful; see the notes after them."], "values": [{"quantity": "reaction energy with all the products on the surface, from the reactants apart", "eV": {"r²SCAN+rVV10": -2.06, "HSE06-D3(BJ)": -2.38, "optB88-vdW": -1.94, "rev-vdW-DF2": -1.55, "ωB97M-V": -2.18}, "agreement": "The slab's 5 methods with dispersion agree on the sign, and span 0.83 eV, or 40% of r²SCAN+rVV10's value."}], "states": [{"state": "the surface after the step", "is": "a minimum", "energy_eV": -2.06, "lengths_Å": {"Hf109–O101": 2.25, "N130–La75": 2.63, "Hf109–N130": 4.98}, "bonded_neighbours_Å": {"La75": "O82 2.32, O69 2.46, O70 2.47, O89 2.47, O87 2.58, O91 2.93, H98 2.53, N130 2.63", "O101": "H104 0.97, Hf109 2.25, La80 2.56, La78 2.66", "Hf109": "N121 2.12, N139 2.17, O93 2.19, O101 2.25, O88 2.27, C110 2.59, C111 2.60, C114 2.61, C112 2.61, C113 2.63", "N130": "C131 1.45, C129 1.45, La75 2.63"}, "bader_charges_e": {"La75": 2.1, "O101": -1.31, "Hf109": 2.54, "N130": -1.2, "sum over the atoms from the gas": -0.08}, "gap_eV": {"r²SCAN+rVV10": 2.89, "HSE06-D3(BJ)": 3.76}, "band_edges_from_the_vacuum_eV": {"r²SCAN+rVV10": {"highest_filled": -4.39, "lowest_empty": -1.5}, "HSE06-D3(BJ)": {"highest_filled": -4.94, "lowest_empty": -1.18}}, "dipole_e_Å": -0.03, "other_bonds_since_the_reactants": "La75–H98, O88–Hf109 and O93–Hf109 formed, and La80–O88 parted"}], "notes_on_the_results": {"doubts": ["In the surface after the step the molecule comes within 2.8 Å of its periodic image, so the values are those of a crowded layer."]}}, {"sort": "exchange of its C₅H₅ with the face's O–H", "equation": "O–H* + HfCp(NMe₂)₃ → O–Hf(NMe₂)₃* + CpH", "reacting_bonds": {"where_the_path's_search_began": "at an OH bonded to two La, with the proton of a neighbour, an OH bonded to three La", "bonds_to_form": ["H96–C110", "Hf109–O101"], "bonds_to_break": ["O93–H96"], "bonds_free_to_break_or_stay": ["Hf109–C110", "Hf109–C111", "Hf109–C112", "Hf109–C113", "Hf109–C114"]}, "outcome": "Two saddles were found on the path. Another proposed path has a saddle 0.52 eV lower in r²SCAN+rVV10, but was passed over, as its product was poorer or its other stages higher or not found.", "values": [{"quantity": "barrier, from the bound molecule to the highest saddle", "eV": {"r²SCAN+rVV10": 0.72, "HSE06-D3(BJ)": 0.72, "optB88-vdW": 0.66, "rev-vdW-DF2": 0.62, "ωB97M-V": 0.69}, "agreement": "The slab's 5 methods with dispersion span 0.10 eV, or 14% of r²SCAN+rVV10's value."}, {"quantity": "energy of the highest saddle, from the reactants apart", "eV": {"r²SCAN+rVV10": -0.67, "HSE06-D3(BJ)": -0.89, "optB88-vdW": -0.71, "rev-vdW-DF2": -0.4, "ωB97M-V": -0.72}, "agreement": "The slab's 5 methods with dispersion agree on the sign, and span 0.49 eV, or 73% of r²SCAN+rVV10's value."}, {"quantity": "reaction energy with all the products on the surface, from the reactants apart", "eV": {"r²SCAN+rVV10": -1.19, "HSE06-D3(BJ)": -1.63, "optB88-vdW": -1.49, "rev-vdW-DF2": -1.04, "ωB97M-V": -1.19}, "agreement": "The slab's 5 methods with dispersion agree on the sign, and span 0.59 eV, or 50% of r²SCAN+rVV10's value."}, {"quantity": "reaction energy with the by-product in the gas, from the reactants apart", "eV": {"r²SCAN+rVV10": -0.76, "HSE06-D3(BJ)": -1.12, "optB88-vdW": -1.0, "rev-vdW-DF2": -0.69, "ωB97M-V": -0.77}, "agreement": "The slab's 5 methods with dispersion agree on the sign, and span 0.43 eV, or 57% of r²SCAN+rVV10's value."}, {"quantity": "desorption energy of the by-product, which includes the surface's relaxation afterwards, with no barrier searched for", "eV": {"r²SCAN+rVV10": 0.43, "HSE06-D3(BJ)": 0.51, "optB88-vdW": 0.49, "rev-vdW-DF2": 0.35, "ωB97M-V": 0.42}, "agreement": "The slab's 5 methods with dispersion agree on the sign, and span 0.16 eV, or 37% of r²SCAN+rVV10's value."}], "notes": ["Where two minima follow each other on the path, the saddle between them wasn't located. They can differ in conformation or in bonding."], "states": [{"state": "saddle 1", "is": "a saddle", "energy_eV": -0.67, "lengths_Å": {"H96–C110": 2.57, "Hf109–O101": 2.83, "O93–H96": 0.97, "Hf109–C110": 2.57, "Hf109–C111": 2.55, "Hf109–C112": 2.53, "Hf109–C113": 2.52, "Hf109–C114": 2.55}, "angles_deg": {"O93–H96–C110": 122, "Hf109–C110–H96": 92, "C110–Hf109–O101": 75, "C111–Hf109–O101": 105, "C112–Hf109–O101": 126, "C113–Hf109–O101": 106, "C114–Hf109–O101": 76}, "imaginary_wavenumber_per_cm": 44, "bonded_neighbours_Å": {"O93": "H96 0.97, La74 2.46, La78 2.50", "H96": "O93 0.97, La78 2.64", "O101": "H104 0.97, La80 2.54, La78 2.81", "Hf109": "N130 2.07, N121 2.09, N139 2.10, C113 2.52, C112 2.53, C114 2.55, C111 2.55, C110 2.57", "C110": "H115 1.08, C111 1.41, C114 1.41, Hf109 2.57", "C111": "H116 1.08, C112 1.41, C110 1.41, Hf109 2.55", "C112": "H117 1.08, C111 1.41, C113 1.41, Hf109 2.53", "C113": "H118 1.08, C112 1.41, C114 1.42, Hf109 2.52", "C114": "H119 1.08, C110 1.41, C113 1.42, Hf109 2.55"}, "bader_charges_e": {"O93": -1.32, "H96": 0.57, "O101": -1.33, "Hf109": 2.39, "C110": -0.15, "C111": -0.16, "C112": -0.13, "C113": -0.17, "C114": -0.17}, "gap_eV": {"r²SCAN+rVV10": 3.39, "HSE06-D3(BJ)": 4.04}, "dipole_e_Å": 0.4}, {"state": "the path's end", "is": "a minimum", "energy_eV": -1.19, "lengths_Å": {"H96–C110": 1.11, "Hf109–O101": 1.9, "O93–H96": 2.08, "Hf109–C110": 5.22, "Hf109–C111": 5.01, "Hf109–C112": 5.33, "Hf109–C113": 5.75, "Hf109–C114": 5.71}, "bonded_neighbours_Å": {"O93": "H104 0.97, La74 2.46, La78 2.57", "H96": "C110 1.11", "O101": "Hf109 1.90, La80 2.56, La78 2.57", "Hf109": "O101 1.90, N130 2.04, N121 2.06, N139 2.09, C120 2.87", "C110": "H115 1.10, H96 1.11, C114 1.49, C111 1.49", "C111": "H116 1.08, C112 1.35, C110 1.49", "C112": "H117 1.08, C111 1.35, C113 1.46", "C113": "H118 1.08, C114 1.35, C112 1.46", "C114": "H119 1.08, C113 1.35, C110 1.49"}, "bader_charges_e": {"O93": -1.3, "H96": 0.12, "O101": -1.32, "Hf109": 2.43, "C110": -0.05, "C111": -0.07, "C112": -0.04, "C113": -0.04, "C114": -0.05}, "gap_eV": {"r²SCAN+rVV10": 3.36, "HSE06-D3(BJ)": 4.37}, "dipole_e_Å": 0.68, "other_bonds_since_the_reactants": "O93–H104 formed, and O101–H104 parted"}, {"state": "the surface after the step", "is": "a minimum", "lengths_Å": {"Hf109–O101": 1.91}, "bonded_neighbours_Å": {"O93": "H104 0.97, La74 2.49, La78 2.55", "O101": "Hf109 1.91, La80 2.54, La78 2.60", "Hf109": "O101 1.91, N130 2.04, N121 2.06, N139 2.07"}, "bader_charges_e": {"O93": -1.3, "O101": -1.33, "Hf109": 2.44}, "gap_eV": {"r²SCAN+rVV10": 3.67, "HSE06-D3(BJ)": 4.27}, "band_edges_from_the_vacuum_eV": {"r²SCAN+rVV10": {"highest_filled": -4.49, "lowest_empty": -0.82}, "HSE06-D3(BJ)": {"highest_filled": -5.12, "lowest_empty": -0.86}}, "dipole_e_Å": 0.75, "other_bonds_since_the_reactants": "O93–H104 formed, and O101–H104 parted"}], "notes_on_the_results": {"doubts": ["By intermediate 2, O101–H104 parted too. The energies include that."]}}], "rates": {"about": "Rates are by transition-state theory, from each named method's energies on r²SCAN+rVV10's structures, with a value for each temperature. The spread is the range of the methods' logarithms. rev-vdW-DF2 and optB88-vdW are close kin, so their agreement shows little. Gases are ideal, with their translation, rigid rotation, symmetry number and spin. Calculated vibrations are r²SCAN+rVV10's harmonic ones, of the whole molecule and of the surface's light atoms that it engages. A small imaginary one counts as real, and any under 50 cm⁻¹ is raised to that. Estimated vibrations come from a rule of ours, which turns a gas's rigid motions into soft vibrations and is fitted to calculated ones, so their prefactors are only typical ones. On 919 calculated states, most of them outside that fit, it misses the free energy's thermal part by 12% on average (about 13-fold in a rate at 280 °C), and by far more with bulky ligands, so it's shifted to match a like calculated state where there is one. Every site is taken to cover 0.2 nm², to match the calculated one, to ignore its neighbours and to trap each molecule that strikes it while it's empty. Desorption follows from that by detailed balance. Where an earlier saddle lies between the gas and the bound molecule, desorption has to cross that too. “At once” marks a constant over kT/h, about 10¹³ s⁻¹, where this theory fails and no spread is given. A reaction's rate is how fast an unreacted site is converted for good, if that were its only reaction. A product can fall back until its by-product leaves, or until a further step uses it up, which is assumed to take a second. Only the time that a site spends unreacted is counted, so a rate can exceed that step's. The rate includes the wait for a molecule, so it can't exceed the collisions, and methods that all reach that limit may still differ on the barrier. Tunnelling, other conformers and a weakly bound molecule's free gliding are left out, so the spread isn't the whole error. These are single steps on an ideal face, and not rates of growth.", "celsius": [150, 250, 350, 450], "gas_pressure_Pa": 10, "log10_collisions_with_a_site_per_second": [4.1, 4.1, 4.0, 4.0], "the_whole_molecule": {"vibrations": "calculated", "entropy_of_adsorption_J_per_mol_K_at_250_C_and_1_bar": -290, "desorption": {"log10_prefactor_per_second_at_250_C": 21.9, "arrhenius_activation_energy_eV_at_250_C": {"r²SCAN+rVV10": 1.2, "ωB97M-V": 1.27}, "log10_rate_constant_per_second": {"r²SCAN+rVV10": [7.4, 10.3, 11.8, 12.3], "rev-vdW-DF2": [11.5, 12.4, 12.9, "at once"], "optB88-vdW": [7.6, 10.6, 12.4, 13.1], "HSE06-D3(BJ)": [4.7, 8.2, 10.6, 12.0], "ωB97M-V": [7.1, 10.1, 11.7, 12.3], "spread": [6.8, 4.2, 2.3, null]}}, "log10_share_of_sites_taken_if_it_did_not_react": {"r²SCAN+rVV10": [-3.3, -6.3, -8.4, -9.8], "rev-vdW-DF2": [-7.7, -9.9, -11.4, -12.5], "optB88-vdW": [-3.5, -6.5, -8.5, -10.0], "HSE06-D3(BJ)": [-0.7, -4.1, -6.5, -8.3], "ωB97M-V": [-3.0, -6.1, -8.1, -9.7], "spread": [7.0, 5.8, 4.9, 4.2]}}, "reactions": [{"equation": "O–H* + HfCp(NMe₂)₃ → O–Hf(C₅H₅)(NMe₂)₂* + HNMe₂", "vibrations": "calculated", "over_its_transition_state_from_the_bound_molecule": {"log10_prefactor_per_second_at_250_C": 13.5, "arrhenius_activation_energy_eV_at_250_C": {"r²SCAN+rVV10": 0.23, "rev-vdW-DF2": 0.19, "optB88-vdW": 0.22, "HSE06-D3(BJ)": 0.24, "ωB97M-V": 0.29}, "log10_rate_constant_per_second": {"r²SCAN+rVV10": [10.8, 11.3, 11.7, 12.0], "rev-vdW-DF2": [11.2, 11.7, 12.0, 12.2], "optB88-vdW": [10.9, 11.4, 11.7, 12.0], "HSE06-D3(BJ)": [10.6, 11.2, 11.5, 11.8], "ωB97M-V": [10.0, 10.7, 11.1, 11.5], "spread": [1.2, 1.0, 0.9, 0.7]}}, "log10_reverse_rate_constant_per_second": {"r²SCAN+rVV10": [-3.7, -0.9, 1.0, 2.4], "rev-vdW-DF2": [-4.3, -1.4, 0.6, 2.0], "optB88-vdW": [-5.5, -2.4, -0.2, 1.3], "HSE06-D3(BJ)": [-5.3, -2.2, -0.1, 1.4], "ωB97M-V": [-4.7, -1.7, 0.3, 1.8], "spread": [1.8, 1.5, 1.2, 1.1]}, "desorption_of_its_by_product": {"log10_prefactor_per_second_at_250_C": 16.6, "arrhenius_activation_energy_eV_at_250_C": {"r²SCAN+rVV10": 0.6, "rev-vdW-DF2": 0.54, "optB88-vdW": 0.71, "HSE06-D3(BJ)": 0.66, "ωB97M-V": 0.61}, "log10_rate_constant_per_second": {"r²SCAN+rVV10": [9.4, 10.8, 11.7, 12.4], "rev-vdW-DF2": [10.1, 11.4, 12.2, 12.8], "optB88-vdW": [8.1, 9.7, 10.8, 11.6], "HSE06-D3(BJ)": [8.7, 10.2, 11.2, 11.9], "ωB97M-V": [9.3, 10.7, 11.6, 12.3], "spread": [2.0, 1.7, 1.4, 1.2]}}, "log10_chance_that_a_colliding_molecule_reacts_before_it_leaves": {"r²SCAN+rVV10": [0.0, -0.1, -1.0, -2.0], "rev-vdW-DF2": [-0.8, -2.4, -3.5, -4.3], "optB88-vdW": [0.0, -0.1, -0.9, -2.0], "HSE06-D3(BJ)": [0.0, 0.0, -0.1, -0.7], "ωB97M-V": [0.0, -0.1, -1.1, -2.2], "spread": [0.8, 2.4, 3.4, 3.6]}, "log10_rate_per_site_per_second_if_it_were_the_only_reaction": {"r²SCAN+rVV10": [4.1, 4.0, 3.1, 2.0], "rev-vdW-DF2": [3.3, 1.7, 0.5, -0.3], "optB88-vdW": [4.1, 4.0, 3.1, 2.0], "HSE06-D3(BJ)": [4.1, 4.1, 4.0, 3.3], "ωB97M-V": [4.1, 3.9, 2.9, 1.8], "spread": [0.8, 2.4, 3.5, 3.6]}}, {"equation": "HfCp(NMe₂)₃ → Hf(C₅H₅)(NMe₂)₂* + NMe₂*", "note": "No path was found, so it has no rate."}, {"equation": "O–H* + HfCp(NMe₂)₃ → O–Hf(NMe₂)₃* + CpH", "vibrations": "calculated and estimated", "over_its_transition_state_from_the_bound_molecule": {"log10_prefactor_per_second_at_250_C": 13.5, "log10_rate_constant_per_second": {"r²SCAN+rVV10": [5.0, 6.6, 7.7, 8.6], "rev-vdW-DF2": [6.2, 7.6, 8.6, 9.3], "optB88-vdW": [5.8, 7.2, 8.3, 9.0], "HSE06-D3(BJ)": [5.0, 6.6, 7.7, 8.5], "ωB97M-V": [5.4, 6.9, 8.0, 8.8], "spread": [1.2, 1.0, 0.9, 0.8]}}, "log10_rate_per_site_per_second_if_it_were_the_only_reaction": {"r²SCAN+rVV10": [1.7, 0.3, -0.6, -1.3], "rev-vdW-DF2": [-1.5, -2.3, -2.8, -3.2], "optB88-vdW": [2.2, 0.7, -0.3, -1.0], "HSE06-D3(BJ)": [3.9, 2.4, 1.2, 0.2], "ωB97M-V": [2.4, 0.9, -0.2, -0.9], "spread": [5.4, 4.7, 4.0, 3.4]}}]}, "notes_on_the_results": {"doubts": ["The face has rearranged under the bound molecule, in that 1 of its La–O bonds parted. The binding includes that, and no barrier to it was searched for."]}, "run_times": ["placing of the adsorbate's starts, by geometry alone: 6 s on 4 vCPUs (Intel Xeon).", "relaxations with a learned potential, and not DFT, 2 runs (146 atoms): 3 to 57 s each on one shared H100.", "anneals by molecular dynamics, and relaxations with a learned potential, and not DFT, 4 runs (135 to 146 atoms): 45 to 61 s each on one shared H100.", "search for poses with the learned potential PET-MAD-S 1.6.0 and D3 (146 atoms): 2,687 s on 16 vCPUs (AMD EPYC).", "r²SCAN+rVV10 relaxation, with the learned potential PET-MAD choosing the steps, 19 runs (108 to 146 atoms): 48 to 432 s each on 16 vCPUs (AMD EPYC, Intel Xeon).", "r²SCAN+rVV10 single point, with a search for lower electronic states, 25 runs (108 to 146 atoms): 76 to 669 s each on 16 vCPUs (AMD EPYC, Intel Xeon).", "r²SCAN+rVV10 relaxation of a molecule in the DFT code, with the learned potential PET-MAD choosing the steps (38 atoms): 79 s on 16 vCPUs (AMD EPYC).", "r²SCAN+rVV10 single point of a molecule in the DFT code, with a search for lower electronic states (38 atoms): 49 s on 16 vCPUs (AMD EPYC).", "search for the step's paths with the learned potential PET-MAD and D3(BJ), 3 runs (146 atoms): 4,854 to 11,472 s each on 16 vCPUs (AMD EPYC, Intel Xeon).", "first guesses at the step's saddles with the learned potential PET-MAD and D3(BJ), 3 runs (146 atoms): 795 to 923 s each on 16 vCPUs (AMD EPYC, Intel Xeon).", "searches for saddles and their ends with a learned potential, and not DFT, 9 runs (146 atoms): 32 to 522 s each on one shared H100.", "turning groups about their bonds, with no energies, 3 runs: 4 to 5 s each on 4 vCPUs (AMD EPYC).", "checks of the proposed structures with the learned potential PET-MAD and D3(BJ), 3 runs (146 atoms): 384 to 1,141 s each on 8 vCPUs (AMD EPYC, Intel Xeon).", "r²SCAN+rVV10 search for saddles and their ends in the DFT code, with the learned potential PET-MAD choosing the steps, 3 runs (146 atoms): 1,996 to 9,019 s each on 32 vCPUs (AMD EPYC, Intel Xeon).", "r²SCAN+rVV10 relaxation of a molecule in the DFT code, with the learned potential PET-MAD choosing the steps, 2 runs (10 to 11 atoms): 88 to 96 s each on 8 vCPUs (Intel Xeon).", "r²SCAN+rVV10 single point of a molecule in the DFT code, with a search for lower electronic states, 2 runs (10 to 11 atoms): 35 to 67 s each on 8 vCPUs (Intel Xeon).", "rev-vdW-DF2 single point of a molecule in the DFT code, with a search for lower electronic states (38 atoms): 27 s on 16 vCPUs (AMD EPYC).", "optB88-vdW single point of a molecule in the DFT code, with a search for lower electronic states (38 atoms): 33 s on 16 vCPUs (AMD EPYC).", "HSE06-D3(BJ) single point of a molecule in the DFT code, with a search for lower electronic states (38 atoms): 15 s on one H200.", "ωB97M-V single point of a molecule in the DFT code, with a search for lower electronic states (38 atoms): 43 s on one H200.", "rev-vdW-DF2 single point of a molecule in the DFT code, with a search for lower electronic states, 2 runs (10 to 11 atoms): 20 to 49 s each on 8 vCPUs (AMD EPYC, Intel Xeon).", "optB88-vdW single point of a molecule in the DFT code, with a search for lower electronic states, 2 runs (10 to 11 atoms): 21 to 46 s each on 8 vCPUs (AMD EPYC, Intel Xeon).", "HSE06-D3(BJ) single point of a molecule in the DFT code, with a search for lower electronic states, 2 runs (10 to 11 atoms): 23 to 27 s each on 8 vCPUs (AMD EPYC).", "ωB97M-V single point of a molecule in the DFT code, with a search for lower electronic states, 2 runs (10 to 11 atoms): 85 to 170 s each on 8 vCPUs (AMD EPYC, Intel Xeon).", "rev-vdW-DF2 single point, with a search for lower electronic states, 6 runs (108 to 146 atoms): 80 to 322 s each on 16 vCPUs (AMD EPYC, Intel Xeon).", "optB88-vdW single point, with a search for lower electronic states, 6 runs (108 to 146 atoms): 69 to 250 s each on 16 vCPUs (AMD EPYC, Intel Xeon).", "HSE06-D3(BJ) single point, with a search for lower electronic states, 6 runs (108 to 146 atoms): 351 to 1,014 s each on 16 vCPUs (AMD EPYC, Intel Xeon).", "ωB97M-V single point, with a search for lower electronic states, 6 runs (108 to 146 atoms): 1,304 to 2,649 s each on 16 vCPUs (AMD EPYC, Intel Xeon).", "rev-vdW-DF2 single points on 6 structures in the DFT code, with a search for lower electronic states (146 atoms): 1,401 s on 16 vCPUs (Intel Xeon).", "optB88-vdW single points on 6 structures in the DFT code, with a search for lower electronic states (146 atoms): 613 s on 16 vCPUs (AMD EPYC).", "HSE06-D3(BJ) single points on 6 structures in the DFT code, with a search for lower electronic states (146 atoms): 5,260 s on 16 vCPUs (Intel Xeon).", "ωB97M-V single points on 6 structures in the DFT code, with a search for lower electronic states (146 atoms): 22,210 s on 16 vCPUs (Intel Xeon).", "rev-vdW-DF2 single points on 4 structures in the DFT code, with a search for lower electronic states (146 atoms): 329 s on 16 vCPUs (AMD EPYC).", "optB88-vdW single points on 4 structures in the DFT code, with a search for lower electronic states (146 atoms): 403 s on 16 vCPUs (AMD EPYC).", "HSE06-D3(BJ) single points on 4 structures in the DFT code, with a search for lower electronic states (146 atoms): 2,441 s on 16 vCPUs (Intel Xeon).", "ωB97M-V single points on 4 structures in the DFT code, with a search for lower electronic states (146 atoms): 8,272 s on 16 vCPUs (Intel Xeon).", "search for the lowest product with the learned potential PET-MAD and D3(BJ) (146 atoms): 977 s on 16 vCPUs (AMD EPYC).", "r²SCAN+rVV10 search near a path's top in the DFT code, with the learned potential PET-MAD choosing the steps (146 atoms): 1,675 s on 16 vCPUs (Intel Xeon).", "r²SCAN+rVV10 force constants by finite differences in the DFT code, 30 runs (38 to 146 atoms): 266 to 4,544 s each on 16 vCPUs (AMD EPYC, Intel Xeon).", "r²SCAN+rVV10 force constants by finite differences in the DFT code (10 atoms): 635 s on 8 vCPUs (Intel Xeon).", "r²SCAN+rVV10 search for saddles and their ends in the DFT code, with the learned potential PET-MAD choosing the steps (146 atoms): 1,196 s on 16 vCPUs (Intel Xeon)."]}